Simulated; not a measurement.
{"formula": "Sc2Rh5ZnSi2", "space_group": "P4/mbm", "property": "orbital make-up of the electronic states", "method": {"name": "r²SCAN, with Löwdin's projections of the states", "program": "our DFT code", "known_error": "In our tests on 61 crystals, our DFT code and VASP agreed within 0.05 eV on a centre and 1 point on a share nine times in ten, but another choice of orbitals often changes a share by 10 to 60% of itself, and typically moves a centre by 0.1 eV, or by 0.3 for an early metal's d and 0.7 for a metal's p."}, "notes": ["Our DFT code projects the states on free atoms' orbitals, made orthogonal by Löwdin's method, and our own script averages over energy, so counts and shares are approximate.", "A shell's centre is the mean energy of the middle 80% of its filled states, over all its element's atoms, and its marks are the means around their 10% and 90% points. Its count includes its share of the bonds, so a formally empty shell has one too.", "In our tests against measurement (in arXiv:1505.05245 and arXiv:2007.11150), r²SCAN put the d states of Zn and Cd 1.6 to 3.2 eV too high.", "Energies are from the Fermi level, and states are counted down to −12 eV, or −17 for Sc 3d, Zn 3d and Si 3p. A shell may have gaps between its marks, so its centre is a mean and needn't be a level. Weight in a distant band can pull a mark far out, and the centre too.", "Densities of states are of both spins, and are converged to about 5%, except beside narrow peaks and in dips. Those at the Fermi level are averaged over about 0.1 eV, so beside a steep edge they take in its tail.", "The rest of the states lies in shells that aren't named, such as most elements' outer s, or in no orbital, as between the atoms. Most metals' empty p shells aren't projected on, so their neighbours' counts and shares take in part of that weight.", "The d shell of Sc is wide enough to take in part of the neighbours' states, so its weight in the filled states and at the Fermi level can be too high."], "values": {"filled_shells": {"Sc 3d": {"electrons_per_atom": 1.7, "centre_eV": -2.84, "lower_mark_eV": -6.1, "upper_mark_eV": -0.6}, "Rh 4d": {"electrons_per_atom": 8.5, "centre_eV": -3.1, "lower_mark_eV": -5.5, "upper_mark_eV": -1.4}, "Zn 3d": {"electrons_per_atom": 10.0, "centre_eV": -7.15, "lower_mark_eV": -7.3, "upper_mark_eV": -6.6}, "Si 3p": {"electrons_per_atom": 2.8, "centre_eV": -4.72, "lower_mark_eV": -6.6, "upper_mark_eV": -1.5}}, "states_at_the_fermi_level_per_eV_per_atom": 0.18, "mean_states_per_eV_per_atom_in_ranges_from_the_fermi_level": {"−1.5 to 0 eV": 0.52, "−0.3 to 0 eV": 0.19, "0 to 0.3 eV": 0.27, "0 to 1.5 eV": 0.69}, "shares_at_the_fermi_level_percent": {"Rh 4d": 40, "Sc 3d": 23, "Si 3p": 9, "the rest": 27}, "states_at_the_fermi_level_per_eV_per_atom_of_its_element": {"Sc 3d": 0.21, "Rh 4d": 0.14, "Zn 3d": 0.004, "Si 3p": 0.084}}, "structure": {"cell": {"a": 9.42, "c": 3.352}, "sites": [["Sc", "4g", 0.1722, 0.6722, 0], ["Rh", "2c", 0, 0.5, 0.5], ["Rh", "8j", 0.0705, 0.2073, 0.5], ["Zn", "2a", 0, 0, 0], ["Si", "4g", 0.3719, 0.8719, 0]], "relaxed_in": "r²SCAN", "starting_structure": "a calculated one from the Alexandria database"}, "ground_state": {"method": "r²SCAN", "program": "our DFT code", "energy_above_hull_meV_per_atom": 0, "magnetic_order": "none"}, "notes_on_the_results": {"notes": ["Within 1.5 eV of the Fermi level the density of states, per eV and atom and averaged over about 0.1 eV, is highest (1.19) at −1.45 eV. Within 1.5 eV of the Fermi level it is lowest (0.17) at −0.05 eV."]}, "run_times": {"this_property": ["Our DFT code, r²SCAN single point with density of states (20 atoms, 176 k-points, 980-point k-mesh for the density of states): 40 s on 16 vCPUs (AMD EPYC)."]}}